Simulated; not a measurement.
{"formula": "Nd2CoGe2", "space_group": "C2/m", "property": "magnetic moments under pressure", "method": {"name": "r²SCAN, from cells of slightly less and more volume with the shape and atoms relaxed, at 0 K", "program": "our DFT code", "known_error": "In our tests of r²SCAN on three strongly magnetic metals, the net moment's fall with pressure was within 12% of the measured one in two of them, but three times too small in YFe₂, and in 29 crystals whose d ln m/d ln V was 1 or more, another meta-GGA found no magnetic order in half, and typically differed by a factor of two in the rest; none of those tests used our PAW files with 4f in the core."}, "notes": ["The remaining notes are on the crystal's structure and ground state.", "Nd is calculated as trivalent, with its 4f electrons held in the core, so their moment and levels are left out. Its PAW file is pslibrary's, regenerated with an added f projector that was set by agreement with VASP.", "r²SCAN puts the magnetic metals Cr, Fe and Co too low in energy beside many of their compounds, so one that has been made can seem unstable, most of all where that element is among its competing phases.", "r²SCAN can give a metal moments that are too large, or that the real one lacks, and can choose the wrong order."], "caution": "The crystal's structure or ground state is in some doubt; see the notes after the results.", "values": {"log_moment_slope_with_log_volume": 1.36, "hydrostatic_bulk_modulus_GPa": 68.9}, "structure": {"cell": {"a": 11.125, "b": 4.289, "c": 10.535, "beta": 119.36}, "sites": [["Nd", "4i", -0.0045, 0, 0.1673], ["Nd", "4i", 0.1858, 0, 0.5997], ["Co", "4i", 0.2816, 0, 0.1256], ["Ge", "4i", 0.3355, 0, 0.9267], ["Ge", "4i", 0.4967, 0, 0.6304]], "relaxed_in": "r²SCAN", "starting_structure": "a calculated one from the Open Quantum Materials Database"}, "ground_state": {"method": "r²SCAN", "program": "our DFT code", "energy_above_hull_meV_per_atom": 52, "magnetic_order_without_4f_moments": "antiferromagnetic"}, "notes_on_the_results": {"notes": ["With 2% less and more volume (steps of 0.02 in ln V), and the shape and atoms relaxed, in the same magnetic order, the pressure changes by +1.42 and −1.34 GPa, which is a bulk modulus of 68.9 GPa. Each 1% of volume changes a by 0.49%, b by 0.22% and c by 0.30%, and the angles too.", "The integral of the spin density's size, which is 0.47 μB per atom, changes by −3.07% when squeezed and by +2.36% when stretched, so d ln m/d ln V is 1.36.", "The remaining notes are on the crystal's structure and ground state.", "In its magnetic order, a distortion shifts atoms by up to 0.04 Å, which is averaged out in the structure that is given."]}, "run_times": {"this_property": ["Our DFT code, r²SCAN relaxation in a fixed cell, 7 runs (40 atoms, 120 k-points, spin-polarised): from 4.1 min (2 steps) to 8.3 min (5 steps) on 16 vCPUs (AMD EPYC), summing to 45 min."]}}